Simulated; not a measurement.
{"formula": "BaZnF4", "space_group": "Cmc2_1", "property": "relaxed structure and ground state", "method": {"name": "PBE0", "program": "dft", "in_general": "The crystal is relaxed with density functional theory in a plane-wave PAW code, using PBE0, a hybrid functional with a quarter of exact exchange, with spin. DFT starts from a learned potential's guess (PET-MAD or PET-OMat) where that lies near the starting structure, and from the starting structure too where the guess goes far. A few collinear magnetic orders are tried wherever a moment survives, and the relaxation keeps the starting symmetry unless such an order lowers it. All this is at 0 K, for perfectly ordered crystals, without zero-point energy, spin–orbit coupling, a Hubbard U or long-range dispersion forces. Here r²SCAN relaxes each crystal first and searches its magnetic orders. PBE0 then relaxes it again on a coarser k-mesh, and its energy is corrected to the usual mesh by the change that r²SCAN shows between the two. In HSE06, where we tested it, that leaves an error of about 2 meV per atom in an insulator, and up to 20 in a metal. Where both functionals give a crystal no moments and a gap of over 0.15 eV, and r²SCAN shows that the coarser mesh displaces its structure, that is corrected in the same way."}, "structure": {"cell": {"a": 4.185, "b": 14.779, "c": 5.897}, "sites": [["Ba", "4a", 0, 0.1504, 0], ["Zn", "4a", 0, 0.4149, 0.0442], ["F", "4a", 0, 0.0787, 0.5637], ["F", "4a", 0, 0.302, 0.2382], ["F", "4a", 0, 0.3362, 0.7721], ["F", "4a", 0, 0.4693, 0.3746]], "relaxed_in": "PBE0", "starting_structure": "a measured one from the Crystallography Open Database", "before_relaxation": {"space_group": "Cmc2_1", "cell": {"a": 4.204, "b": 14.573, "c": 5.848}, "sites": [["Ba", "4a", 0, 0.1474, 0], ["Zn", "4a", 0, 0.413, 0.037], ["F", "4a", 0, 0.0807, 0.5455], ["F", "4a", 0, 0.3022, 0.2374], ["F", "4a", 0, 0.3336, 0.7662], ["F", "4a", 0, 0.4712, 0.3626]]}}, "values": {"volume_Å3_per_atom": 15.2, "density_g_per_cm3": 5.08, "formation_energy_eV_per_atom": -3.297, "band_gap_eV": 7.79, "least_direct_gap_eV": 7.91, "magnetic_order": "none"}, "measured": ["Measured at 290 K: a = 4.204 Å, b = 14.573 Å and c = 5.848 Å (Posse et al., Acta Crystallographica B, 2009; COD 2104455). The relaxed volume is 1.8% larger. In the measured cell, the relaxed fractional coordinates put every atom within 0.07 Å of its measured place."], "notes_on_the_results": {"notes": ["Relaxed BaZnF₄: space group Cmc2_1, 12 atoms in the primitive cell, 15.20 Å³ per atom, 5.08 g/cm³", "Neighbours: Ba has 11 F at 2.64 to 3.49 Å [2 more F at 4.05 Å]. Zn has 6 F at 1.98 to 2.11 Å [ZnF₆ octahedron, angles 78 to 98°]. F1 has 2 Zn at 2.10 Å (172° apart) and 3 Ba (1 at 2.78, 1 at 3.41 and 1 at 3.49 Å). F2 has 1 Zn at 2.02 Å and 3 Ba (1 at 2.64 and 2 at 2.69 Å). F3 has 1 Zn at 1.98 Å and 3 Ba (2 at 2.64 and 1 at 3.06 Å). F4 has 2 Zn at 1.98 and 2.11 Å (143° apart) and 2 Ba at 2.84 Å. The shortest Ba–Zn distance is 3.54 Å and Zn–Zn 3.88 Å.", "Formation energy: −3.297 eV per atom, from bcc Ba (space group Im-3m), hcp Zn (space group P6_3/mmc) and F₂ molecules.", "Magnetism: no moments.", "r²SCAN had relaxed the crystal to 14.82 Å³ per atom.", "Band gap (PBE0): 7.79 eV, indirect, from the zone-boundary point k = (0.5, 0.5, 0) to Γ. The least direct gap is 7.91 eV, at Γ. On this structure r²SCAN's gap is 5.36 eV, and its least direct gap is 5.46 eV. Here k is in the reciprocal axes of the conventional cell."]}, "run_times": {"this_calculation": ["r²SCAN single point, 4 runs (12 atoms): from 10 s (200 k-points) to 19 s (48 k-points, spin-polarised) on 4 vCPUs, summing to 51 s.", "r²SCAN relaxation (12 atoms, 48 k-points, 7 steps): 30 s on 4 vCPUs (AMD EPYC).", "PBE0 relaxation (12 atoms, 36 k-points, 7 steps): 2.3 min on 16 vCPUs (AMD EPYC).", "r²SCAN single point with band energies, 2 runs (12 atoms, 48 k-points): 7 s (bands at 14 k-points) and 17 s (bands at 83 k-points) on 4 vCPUs (AMD EPYC).", "PBE0 single point with band energies (12 atoms, 36 k-points, bands at 2 k-points): 27 s on 16 vCPUs (AMD EPYC).", "Together these used 50 vCPU-minutes."]}}